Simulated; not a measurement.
{"formula": "MgZrInGa", "space_group": "Pmmm", "property": "optical response and colour of a metal", "method": {"name": "r²SCAN", "program": "dft", "known_error": "In our tests on 21 metals, its reflectance near 633 nm missed the measured one by 4 percentage points in the median, but by 19 to 28 in copper, TiN and AuAl₂, and in an earlier test by 38 in VN."}, "notes": ["The spectrum is that of independent particles, without local fields or spin–orbit coupling. The free electrons' damping isn't calculated, but taken as 0.1 eV. The transitions between bands are smeared by 0.1 eV, and their lifetimes, which would smooth peaks and dips, are left out.", "A reflectance is a flat surface's at normal incidence, and the colour is that of its mirror reflection in daylight. They and ε are means over polarisations. The film is free-standing and has that mean ε, and the sunlight is AM1.5G. The sphere is far smaller than the wavelength, and a value for a range is a mean over photon energy.", "The lowest plasmon is taken as the first energy at which ε₁ rises through zero with an ε₂ under 2, or under 5 if that zero is sharp. The strongest peak of energy loss can lie far higher. Over 8 eV ε₁ often grazes zero, so the plasmon can be many eV wide, and another zero could have counted. Its energy hasn't been tested against measurement."], "structure": {"cell": {"a": 4.178, "b": 4.277, "c": 4.402}, "sites": [["Mg", "1a", 0, 0, 0], ["Zr", "1g", 0, 0.5, 0.5], ["In", "1f", 0.5, 0.5, 0], ["Ga", "1d", 0.5, 0, 0.5]], "relaxed_in": "r²SCAN", "starting_structure": "a calculated one from the Alexandria database"}, "values": {"unscreened_plasma_energy_of_free_electrons_eV": 5.15, "least_unscreened_plasma_energy_over_polarisations_eV": 4.9, "polarisation_of_plasmon_and_onset": "none, as they are those of the mean ε", "lowest_plasmon_eV": 13.96, "interband_onset_eV": null, "reflectance_percent": {"450 nm": 57, "550 nm": 55, "633 nm": 54, "650 nm": 54}, "permittivity_at_633_nm": {"ε1": 8.0, "ε2": 25}, "interband_ε2": {"0.5 eV": 17, "0.75 eV": 18, "1 eV": 17, "1.25 eV": 15, "1.5 eV": 17, "2 eV": 24, "3 eV": 16, "5 eV": 12}, "colour_CIELAB": {"L*": 79, "a*": -1, "b*": -2, "C*": 2}, "sunlight_absorbed_by_an_opaque_piece_percent": 44, "daylight_through_a_10_nm_film_percent": 18, "width_of_hyperbolic_range_eV": 0.0, "absorption_of_a_small_sphere_in_water_um2_per_um3": {"400 to 700 nm": 12, "700 to 1350 nm": 5.9}, "mean_interband_ε2_from_800_to_2500_nm": 17}, "ground_state": {"method": "r²SCAN", "program": "dft", "energy_above_hull_meV_per_atom": 42, "magnetic_order": "none"}, "notes_on_the_results": {"notes": ["The free electrons' plasma energy is 5.15 eV (5.4 along a, 5.2 along b and 4.9 along c). The mean ε₁ first rises through zero at 1.15 eV, but with an ε₂ of 17 that is too damped to count as a plasmon. The lowest zero that is sharp, or has little loss, is the plasmon at 13.96 eV.", "Up to 8 eV, the mean ε₂ of the transitions between bands has local peaks of 18 at 0.7 eV and 25 at 2.2 eV. It is already over 1 at 0.3 eV, the lowest energy that is looked at, so no onset is given. A clear window, in which it stays under 1 just above the plasmon, is looked for only where the plasmon lies under 5 eV.", "At 633 nm, depending on the polarisation, it reflects 53% along a, 53% along b and 56% along c, a contrast of 3 points.", "Between 0.5 and 5 eV, a small sphere of it in water absorbs with its most prominent peak at 1.16 eV, where its cross-section for each volume is 6.5 μm² per μm³ and ε is 0.14 + 13i for the polarisation that absorbs most. By 5 eV that cross-section has risen further, to 43. The sphere's plasmon needs ε₁ near −3.5 and a small ε₂.", "From 3.64 eV to 4.98 eV, ε₁ is negative for one polarisation and positive for another, and that is the widest of several such stretches. But to count as hyperbolic it has to be larger in size than ε₂ in both, and no such range is 0.05 eV wide. Within that stretch it comes nearest at 4.72 eV, where ε is 1.5 + 11i along a, −3.0 + 14i along b and −3.3 + 11i along c."]}, "run_times": {"this_property": ["r²SCAN single point with independent-particle optics (4 atoms, 700 k-points, 175-point k-mesh for the optics, 54 bands, k·p interpolation between the k-points): 26 s on 4 vCPUs (AMD EPYC)."]}}